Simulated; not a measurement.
{"formula": "VN", "space_group": "Fm-3m", "property": "sound speeds, the Debye temperature, and rough estimates of the thermal conductivity", "method": {"name": "Christoffel's equation for sound, starting from the crystal as relaxed in vdW-DF3-opt2", "program": "VASP 6.6.1", "run_in": "vdW-DF3-opt2", "by_quantity": ["Debye temperature, longitudinal speed of sound, transverse speed of sound: vdW-DF3-opt2, from the elastic constants"], "in_general": "The elastic constants, from strained cells in the ground state's own method, give the speeds and the Debye temperature. Cahill's model gives the conductivity of a glass, and Slack's formula a rough one for the crystal, with no scattering calculated and the anharmonicity guessed from Poisson's ratio. In our test on 51 measured crystals, with r²SCAN's elastic constants, Slack's was typically off by a factor of 2.6, either way. The ground state's own program gives the stresses. Our own scripts fit the elastic constants to them, and apply the published formulas."}, "structure": {"cell": {"a": 4.094}, "sites": [["V", "4a", 0, 0, 0], ["N", "4b", 0.5, 0.5, 0.5]], "relaxed_in": "vdW-DF3-opt2", "starting_structure": "a measured one from the Crystallography Open Database"}, "values": {"longitudinal_sound_speed_of_a_polycrystal_in_km/s": 9.37, "shear_sound_speed_of_a_polycrystal_in_km/s": 5.12, "Debye_mean_of_the_sound_speeds_in_km/s": 5.65, "highest_sound_speed_in_any_direction_in_km/s": 10.21, "lowest_sound_speed_in_any_direction_in_km/s": 4.49, "acoustic_impedance_of_a_polycrystal_in_MRayl": 58.9, "Debye_temperature_from_the_elastic_constants_in_K": 822, "least_lattice_thermal_conductivity_at_300_K_by_Cahill's_model_in_W/(m_K)": 1.7, "lattice_thermal_conductivity_at_300_K_by_Slack's_formula_in_W/(m_K)": null}, "notes_on_the_results": {"notes": ["Sound, from the elastic constants by VASP's vdW-DF3-opt2: in a polycrystal 9.37 km/s lengthwise and 5.12 in shear, from a bulk modulus of 333 GPa, a shear modulus of 165 GPa and a density of 6.29 g/cm³. Its acoustic impedance is 58.9 MRayl.", "The three waves' speeds in km/s are 10.21, 4.49 and 4.49 along a. Over all directions they range from 4.49 to 10.21.", "Debye temperature: 822 K, from a mean speed of 5.65 km/s, which is over the single crystal's directions and weights the slowest waves most.", "Cahill's model gives 1.70 W/(m K) at 300 K for the conductivity that its lattice would have as a glass, which is roughly the least that it could have.", "In vdW-DF3-opt2 it is a metal, whose electrons carry and scatter heat, so Slack's estimate is left out."]}, "run_times": {"this_calculation": ["The learned potential PET-OMat, finite-difference Hessian to precondition DFT's relaxation, 2 runs (2 atoms): 1 s each on 4 vCPUs (AMD EPYC).", "VASP, vdW-DF3-opt2 relaxation in a fixed cell for the elastic constants, 2 runs (2 atoms, 28×28×28 k-mesh, 1 step): 1.8 to 1.9 min each on 16 vCPUs (AMD EPYC).", "Together these used 60 vCPU-minutes."]}}